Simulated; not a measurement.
{"formula": "Tl2Pb2IrO6", "space_group": "P-1", "property": "relaxed structure and formation energy", "method": {"name": "r²SCAN", "program": "dft", "known_error": "On oxides and halides in our tests, it missed measured formation enthalpies by 0.07 eV per atom and volumes by 1% on average. Its competing phases and elements may have used any of our builds. Put on one zero, their energies agreed within 0.13 meV per atom in nine of ten, but about one magnetic run in fifty ended in another state."}, "notes": ["A learned potential took the relaxation's first steps, and DFT finished it. No distortion of lower symmetry was looked for, except any that an order of spins or orbitals brings, so the crystal may be unstable against one.", "The values with spin–orbit coupling rest on a further run, with no atom moved and the spins started along c. All the others leave it out. In our tests on four compounds of Pb, formation energies lay 0.12 eV per atom below measured enthalpies on average without the coupling, and 0.03 below with it.", "The hull is built from a list of measured and predicted phases of these elements, in the same method. Most of those were relaxed by a learned potential and then loosely by DFT, which in a few left the potential's cell as it was.", "In our tests the cohesive energies of 22 transition metals missed by 0.4 eV per atom on average, and a compound carries its elements' errors in proportion.", "Without spin–orbit coupling, which lowers free atoms of Tl, Pb, Bi and Po, the cohesive energy is too high.", "A label such as O1 counts that element's sites, in the structure's order.", "The formation energy is relative to hcp Tl, fcc Pb, fcc Ir and O₂ molecules.", "Our list of phases has no other structure of this formula, so none was compared.", "Its two gaps alone don't show whether spin–orbit coupling has inverted the bands.", "Without a U, r²SCAN can turn an insulating oxide or halide with moments into a metal.", "The magnetic orders were compared without spin–orbit coupling, which is strong on Ir, and can change which is lowest.", "r²SCAN can give a metal moments that are too large, or that the real one lacks, and can choose the wrong order."], "caution": "Some of these results are doubtful; see the notes after them.", "values": {"formation_energy_eV_per_atom": -0.923, "energy_above_hull_meV_per_atom": 92, "cohesive_energy_eV_per_atom": 4.01, "band_gap_eV": 0.0, "states_at_fermi_level_per_eV_per_atom": 0.02, "unenhanced_sommerfeld_coefficient_mJ_per_K2_per_mol_of_atoms": 0.06, "density_g_per_cm3": 9.2, "volume_Å3_per_atom": 18.23, "magnetic_order": "antiferromagnetic", "kind_of_order_is_decided_in_this_method": true, "net_moment_μB_per_formula_unit": 0.0, "formation_energy_with_spin_orbit_eV_per_atom": -0.86, "band_gap_with_spin_orbit_eV": 0.06, "dimensions_of_bonding": 3, "is_polar": false, "nearest_neighbours_Å": {"Ir–O": 1.92, "Pb–O": 2.3, "Tl–O": 2.4}, "neighbours": {"Tl": "5 O (2 at 2.40 to 2.48 and 3 at 2.79 to 2.96 Å, the nearest two 84° apart)", "Pb": "5 O at 2.30 to 2.56 Å", "Ir": "6 O (2 at 1.92, 2 at 1.94 and 2 at 1.97 Å) [IrO₆ octahedron]", "O1": "1 Ir at 1.94 Å, 2 Tl at 2.40 and 2.48 Å and 1 Pb at 2.52 Å", "O2": "1 Ir at 1.92 Å, 2 Pb at 2.35 and 2.56 Å and 1 Tl at 2.79 Å", "O3": "1 Ir at 1.97 Å, 2 Pb at 2.30 and 2.49 Å and 2 Tl at 2.92 and 2.96 Å"}, "shortest_distances_of_other_pairs_Å": {"Pb–Ir": 3.32, "Tl–Pb": 3.43, "Tl–Ir": 3.6, "Tl–Tl": 3.62, "Pb–Pb": 3.77}, "lowest_mixture_of_other_formulas": [{"formula": "Pb4Ir4O13", "space_group": "F-43m", "share_of_atoms": 0.477, "formation_energy_eV_per_atom": -1.123, "structure_is_from": "OQMD"}, {"formula": "Tl4O3", "space_group": "P2_1/m", "share_of_atoms": 0.265, "formation_energy_eV_per_atom": -0.727, "structure_is_from": "the Materials Project"}, {"formula": "PbO", "space_group": "P4/nmm", "share_of_atoms": 0.182, "formation_energy_eV_per_atom": -1.248, "structure_is_from": "the Materials Project"}, {"formula": "Tl2O3", "space_group": "Ia-3", "share_of_atoms": 0.076, "formation_energy_eV_per_atom": -0.783, "structure_is_from": "the Materials Project"}], "energy_above_that_mixture_meV_per_atom": 92}, "structure": {"cell": {"a": 5.587, "b": 6.26, "c": 6.414, "alpha": 95.84, "beta": 113.64, "gamma": 97.83}, "sites": [["Tl", "2i", 0.3492, 0.5668, 0.1991], ["Pb", "2i", 0.3247, 0.864, 0.6876], ["Ir", "1a", 0, 0, 0], ["O", "2i", 0.05, 0.7163, 0.8892], ["O", "2i", 0.2613, 0.9843, 0.3015], ["O", "2i", 0.297, 0.1394, 0.9375]], "relaxed_in": "r²SCAN", "before_relaxation": {"source": "a calculated one from the Alexandria database", "space_group": "C2/m", "cell": {"a": 6.161, "b": 10.357, "c": 6.571, "beta": 104.69}, "sites": [["Tl", "4g", 0, 0.1638, 0], ["Pb", "4h", 0, 0.3355, 0.5], ["Ir", "2c", 0, 0, 0.5], ["O", "4i", 0.2074, 0, 0.3094], ["O", "8j", 0.1864, 0.1409, 0.6637]]}}, "notes_on_the_results": {"notes": ["The states at the Fermi level are averaged over about 0.1 eV. Its bands overlap so little that this average may be what gives it most of them, so they and the Sommerfeld coefficient are only rough.", "The crystal's relaxation began in space group C2/m with 11 atoms in the primitive cell, and didn't keep that symmetry.", "Through its 5 O, Tl shares edges with 2 Tl, 2 Pb and 2 Ir, and corners with 4 Pb and 1 Ir. Through its 5 O, Pb shares edges with 2 Tl, 2 Pb and 2 Ir, and corners with 4 Tl and 1 Ir. Through its 6 O, Ir shares edges with 4 Tl and 4 Pb, and corners with 2 Tl and 2 Pb.", "Against the structure on which the magnetic orders were first compared, the lowest one's relaxation strains the crystal by up to 15.5% and shifts atoms by up to 0.88 Å.", "Any gap is under 0.05 eV, as the valence and conduction bands touch or nearly do. They are at most 0.04 eV apart."]}, "run_times": {"relaxation_and_ground_state": ["The learned potential PET-MAD, first guess at the structure, which DFT may not use (11 atoms): 15 s on 4 vCPUs (AMD EPYC).", "r²SCAN single point, 16 runs (11 atoms): from 11 s (128 k-points, light settings) to 37 s (96 k-points, spin-polarised, light settings) on 4 vCPUs (Intel Xeon), summing to 4.8 min.", "r²SCAN single point, 17 runs: from 5 s (22 atoms, 45 k-points, spin-polarised, light settings) to 74 s (22 atoms, 256 k-points, spin-polarised) on 16 vCPUs, summing to 4.0 min.", "r²SCAN relaxation, 17 runs: from 8 s (11 atoms, 192 k-points, 7 steps) to 3.1 min (22 atoms, 108 k-points, spin-polarised, 15 steps) on 16 vCPUs, summing to 17 min.", "r²SCAN single point with band energies, 2 runs (22 atoms, 256 k-points, spin-polarised): 51 s (bands at 292 k-points) and 82 s (bands at 14 k-points) on 16 vCPUs.", "r²SCAN single point with density of states (22 atoms, 64 k-points, 512-point k-mesh for the density of states, spin-polarised): 2.5 min on 16 vCPUs (Intel Xeon).", "r²SCAN+SOC single point with density of states (22 atoms, 64 k-points, 512-point k-mesh for the density of states): 21 min on 16 vCPUs (Intel Xeon).", "r²SCAN+SOC single point with band energies, 2 runs (22 atoms, 64 k-points): 45 s (with a search for the band edges over many further k-points) and 2.0 min (bands at 10 k-points) on 16 vCPUs.", "Together these used 14 vCPU-hours."]}}